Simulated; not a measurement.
{"formula": "RbMn2PuI8", "space_group": "P-3", "property": "magnetic ground state among collinear orders", "method": {"name": "r²SCAN+U (U = 1.7 eV on Mn and 1 eV on Pu)", "program": "dft", "known_error": "On oxides and halides with a U in our tests, it told rightly whether a magnet has a net moment or is an antiferromagnet in 158 of 184, missed measured ordered moments by 0.3 μB on average, and gave an order to 10 of 11 that really have none."}, "notes": ["The moments are spins alone, and a site's is that within a sphere whose radius is about 0.4 of its atom's shortest bond.", "The values with spin–orbit coupling rest on a further run, with no atom moved and the spins started along c. All the others leave it out. A small change in an actinide's spin doesn't show that the coupling matters little.", "The moments on plutonium are the spins alone, without the orbital moment, which opposes the spin and is usually as large or larger. The real moments on plutonium, and their order, may be quite different, or they may vanish. With five 5f electrons plutonium's real moment is about 1 μB at most, and with six it is zero, so a larger spin here doesn't mean a larger real moment.", "In our tests on five chlorides and bromides, the gap in r²SCAN with a U was up to 1.5 eV too narrow."], "caution": "Some of these results are doubtful; see the notes after them.", "values": {"magnetic_order": "ferromagnetic", "kind_of_order_is_decided_in_this_method": false, "net_moment_μB_per_formula_unit": 15.0, "magnetisation_T": 0.33, "site_moments_μB": {"Mn": 4.48, "Pu": 4.97}, "with_spin_orbit": {"sizes_of_spin_moments_μB": {"Mn": 4.47, "Pu": 4.8}, "net_spin_moment_μB_per_formula_unit": 14.86}, "without_it_on_the_same_k_points": {"sizes_of_spin_moments_μB": {"Mn": 4.48, "Pu": 4.97}, "net_spin_moment_μB_per_formula_unit": 15.0}, "list_of_orders": [{"order": "parallel spins", "energy_meV_per_magnetic_atom": 0}, {"order": "spins opposed in none of the Mn–Pu pairs at 5.15 Å, none at 5.17 Å and all of the Mn–Mn pairs at 6.90 Å", "energy_meV_per_magnetic_atom": 0.4}, {"order": "spins opposed in none of the Mn–Pu pairs at 5.15 Å, all at 5.17 Å and 1/3 of the Mn–Mn pairs at 6.90 Å", "energy_meV_per_magnetic_atom": 4.6}, {"order": "spins opposed in all of the Mn–Pu pairs at 5.15 Å, none at 5.17 Å and 1/3 of the Mn–Mn pairs at 6.90 Å", "energy_meV_per_magnetic_atom": 10.7}, {"order": "Mn opposed to Pu (spins opposed in all of the Mn–Pu pairs at 5.15 Å, all at 5.17 Å and none of the Mn–Mn pairs at 6.90 Å)", "energy_meV_per_magnetic_atom": 15.3}]}, "structure": {"cell": {"a": 7.536, "c": 10.889}, "sites": [["Rb", "1a", 0, 0, 0], ["Mn", "2d", "1/3", "2/3", 0.2461], ["Pu", "1b", 0, 0, 0.5], ["I", "2d", "1/3", "2/3", 0.0041], ["I", "6g", 0.0147, 0.3367, 0.6727]], "relaxed_in": "r²SCAN+U (U = 1.7 eV on Mn and 1 eV on Pu)", "starting_structure": "a calculated one from the Alexandria database"}, "ground_state": {"method": "r²SCAN+U", "program": "dft", "energy_above_hull_meV_per_atom": 60}, "notes_on_the_results": {"notes": ["By their coarse meshes of k-points, the list's energies can be several meV off.", "The magnetic order is undecided, since the lowest states are too close to rank with confidence. One of them has opposed spins and no net moment, and the values are for another.", "This is the lowest state found from 19 collinear starts. The list's distances and energies, per Mn or Pu atom, are from rougher runs with fewer k-points, on the structure relaxed from parallel spins. With the full k-points, and relaxed only where that promised a gain, the best other state lies 0.4 meV per Mn or Pu atom higher. The gap depends on the order: in r²SCAN+U and on the same k-points, another state, with opposed spins and no net moment, has a gap that is 0.11 eV wider. The list leaves out further states, from +4.6 up.", "An order of the f orbitals strains the crystal by up to 0.3% and shifts atoms by up to 0.01 Å, which is averaged out in the structure that is given.", "The electrons with a U may settle in several states, and this is the lowest that a search found in this cell. The orbitals with a U have less symmetry than the starting structure, and the atoms were free to follow. A run that starts from free atoms' orbitals, with high parallel spins, ends instead in another insulating state. That lies 2 meV per atom above the lowest state that a search of the orbitals finds, with both on a starting guess that a learned potential had relaxed and DFT hadn't."]}}